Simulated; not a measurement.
{"formula": "Li2ReO3", "space_group": "R-3c", "property": "orbital make-up of the electronic states", "method": {"name": "r²SCAN, with Löwdin's projections of the states", "program": "our DFT code", "known_error": "In our tests on 61 crystals, our DFT code and VASP agreed within 0.05 eV on a centre and 1 point on a share nine times in ten, but another choice of orbitals often changes a share by 10 to 60% of itself, and typically moves a centre by 0.1 eV, or by 0.3 for an early metal's d and 0.7 for a metal's p."}, "notes": ["Our DFT code projects the states on free atoms' orbitals, made orthogonal by Löwdin's method, and our own script averages over energy, so counts and shares are approximate.", "A shell's centre is the mean energy of the middle 80% of its filled states, over all its element's atoms, and its marks are the means around their 10% and 90% points. Its count includes its share of the bonds, so a formally empty shell has one too.", "What a shell has below the lowest energy that is counted, as in the 2s bands of N, O and F, is left out, so its count can be short.", "Energies are from the valence-band top, and states are counted down to −12 eV. A shell may have gaps between its marks, so its centre is a mean and needn't be a level. Weight in a distant band can pull a mark far out, and the centre too.", "The shares of the highest filled and the lowest empty state are means over any states that are degenerate with them. Those within 0.3 eV can differ, since a flatter band nearby can outweigh that state.", "The rest of the states lies in shells that aren't named, such as most elements' outer s, or in no orbital, as between the atoms. Most metals' empty p shells aren't projected on, so their neighbours' counts and shares take in part of that weight.", "These states are calculated without spin–orbit coupling, which would split Re 5d.", "The remaining notes are on the crystal's structure and ground state.", "A measured crystal that otherwise matches it is reported with a distortion to a lower symmetry, which the calculated one lacks.", "A real form can lie above another if it is made at high pressure or temperature. DFT can also misrank two forms, as r²SCAN puts rutile above anatase, and hcp Co above bcc.", "With spin–orbit coupling a gap in r²SCAN is usually too narrow, so it needn't be nearer the real one than the gap without.", "The magnetic orders were compared without spin–orbit coupling, which is strong on Re, and can change which is lowest.", "r²SCAN can choose the wrong magnetic order, or give one to a crystal that really has none."], "caution": "The crystal's structure or ground state is in some doubt; see the notes after the results.", "values": {"filled_shells": {"Re 5d": {"electrons_per_atom": 4.7, "centre_eV": -3.75, "lower_mark_eV": -7.5, "upper_mark_eV": -0.3}, "O 2p": {"electrons_per_atom": 5.1, "centre_eV": -4.98, "lower_mark_eV": -7.4, "upper_mark_eV": -2.7}}, "shares_within_0.3_eV_of_the_valence_band_top_percent": {"Re 5d": 63, "O 2p": 34, "the rest": 3}, "shares_within_0.3_eV_of_the_conduction_band_bottom_percent": {"Re 5d": 80, "O 2p": 15, "the rest": 6}, "shares_of_the_highest_filled_state_percent": {"Re 5d": 62, "O 2p": 36, "the rest": 2}, "shares_of_the_lowest_empty_state_percent": {"Re 5d": 83, "O 2p": 11, "the rest": 6}}, "structure": {"cell": {"a": 4.959, "c": 14.816}, "sites": [["Li", "12c", 0, 0, 0.1756], ["Re", "6b", 0, 0, 0], ["O", "18e", 0.3515, 0, 0.25]], "relaxed_in": "r²SCAN", "starting_structure": "a measured one from the Crystallography Open Database"}, "ground_state": {"method": "r²SCAN", "program": "our DFT code", "energy_above_hull_meV_per_atom": 123, "magnetic_order": "antiferromagnetic"}, "notes_on_the_results": {"notes": ["The remaining notes are on the crystal's structure and ground state.", "The crystal's relaxation began in space group R3c with 12 atoms in the primitive cell, and ended within 0.03 Å of the higher symmetry of space group R-3c.", "Another structure of this formula, one built by analogy with a form of Li₂MnO₃, in space group C2/m, lies 96 meV per atom below the crystal.", "Without a U, the gap in r²SCAN of a compound with moments on an open d shell can be several times too narrow."]}, "run_times": {"this_property": ["Our DFT code, r²SCAN single point with density of states (12 atoms, 6×6×6 k-mesh, 14×14×14 k-mesh for the density of states, spin-polarised): 23 s on 16 vCPUs (AMD EPYC)."]}}